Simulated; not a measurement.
{"formula": "Y2SiO5", "space_group": "C2/c", "property": "point defect", "of": {"defect": "Al on Si's site"}, "method": {"name": "HSE06 supercell at one k-point, with the atoms relaxed from where r²SCAN left them after a search in PBEsol, and corrected for its size, with r²SCAN's changes of energy in a larger supercell of 192 atoms", "program": "VASP 6.6.1, with our DFT code for the band gap and the permittivities, and pydefect 0.10.1 for the correction", "known_error": "Only two deep acceptors' levels were checked, which were 0.06 and 0.13 eV deeper than measured; it binds localised holes less deeply than our study in r²SCAN, by up to 2 eV in the widest gaps; those tests had no larger supercell and no relaxation in the hybrid."}, "notes": ["Charges from +3 to −1 were calculated, in a supercell of 96 atoms whose images lie 10.4 Å apart. There, at one mean-value k-point, away from Γ, VASP relaxed 33 defect structures with PBEsol, and then, with r²SCAN, the best at each charge that the defect held. A relaxation stops, often at its first step in the second functional, once it is predicted to gain under 4 meV more in the first or 8 meV in the second, and that gain is counted. One that runs out of steps may have up to 50 meV left. The size correction (after Kumagai and Oba) uses a static permittivity of 10.0 to 12.0 by axis.", "This Al has no valence electron left to give once the defect's charge is −1, so at +1 the further holes are on the host's atoms, some of which may have formed a new bond. Only the nearest neighbours are listed, so longer bonds may be left out.", "The remaining notes are on the crystal's structure and ground state.", "The gap in r²SCAN is typically 20 to 30% too narrow, by our tests."], "caution": "Some of these results are doubtful; see the notes after them.", "structure": {"cell": {"a": 14.431, "b": 6.739, "c": 10.426, "beta": 122.2}, "sites": [["Y", "8f", 0.0367, 0.2446, 0.4653], ["Y", "8f", 0.1416, 0.1234, 0.8352], ["Si", "8f", 0.1814, 0.4094, 0.3075], ["O", "8f", 0.0178, 0.0954, 0.8974], ["O", "8f", 0.0898, 0.4978, 0.1415], ["O", "8f", 0.1191, 0.2133, 0.3206], ["O", "8f", 0.2036, 0.1466, 0.6751], ["O", "8f", 0.2005, 0.4319, 0.9371]], "relaxed_in": "r²SCAN", "starting_structure": "a measured one from the Crystallography Open Database"}, "values": {"host_band_gap_eV": 6.5, "stable_charges": null, "transition_levels": [{"charges": "+2/+1", "above_valence_band_eV": null, "below_conduction_band_eV": null}, {"charges": "+1/-1", "above_valence_band_eV": null, "below_conduction_band_eV": null}]}, "ground_state": {"method": "r²SCAN", "program": "our DFT code", "energy_above_hull_meV_per_atom": 0, "magnetic_order": "none"}, "notes_on_the_results": {"notes": ["VASP then relaxed the perfect cell and six of the defect's structures in HSE06, on the same lattice. The perfect cell's atoms moved by up to 0.06 Å, which gained 0.08 eV, and the defect's structures were given the same moves beforehand. The valence-band top is the perfect cell's highest level, moved by r²SCAN's step from its k-point to the true top. The gap of 6.50 eV is HSE06's by our DFT code on r²SCAN's structure, less the 0.01 eV by which relaxing narrowed it at the cell's k-point.", "The study in r²SCAN has these doubts. The closed shell at a charge of +1 came out unstable beside a stable open one, from whose structure it wasn't started. So a lower form or spin of it may have been missed, and its energy and levels aren't settled. By this method a hole also traps itself in the perfect crystal, by 0.97 eV, so no more than the rest of its depth binds it to the defect. The hybrid started only from its structures, so a level beside a charge of +1 isn't settled here either.", "With r²SCAN, VASP also relaxed the states that are stable or nearly so in a larger supercell, of 192 atoms whose images lie 13.5 Å apart, and corrected them likewise. That changed their energies by +0.12 eV at +2, +0.03 eV at +1, 0.00 eV at 0 and +0.02 eV at −1. HSE06 wasn't run in that cell, and its energies at those charges are given the same changes.", "As the Fermi level rises through the gap, the defect's charge seems to go from +2 to +1, then −1. (+2/+1) isn't settled, and came out 0.77 eV above the valence-band top and 5.73 eV below the conduction-band bottom. (+1/−1) isn't settled, and came out 0.90 eV above the valence-band top and 5.60 eV below the conduction-band bottom. It takes more than one electron at once, but there the charge 0 lies 0.10 eV higher, so near that a negative U isn't shown.", "Counting from the valence-band top, the study from r²SCAN's energies, in HSE06's gap of 6.51 eV on r²SCAN's structure, has (+2/0) unsettled at 0.43 eV; (0/−1) at 1.44 eV. That study's energy at a charge of 0 isn't plain r²SCAN's, whose self-interaction tends to spread a carrier. The trapped hole's energy is taken from its orbital, as calculated in the same structure without that carrier. Not all of that study's levels are settled.", "At a charge of −1, it has 4 O at 1.73 to 1.76 Å, where Si had 4 O at 1.62 to 1.64 Å. At a charge of +1, it has 4 O at 1.71 to 1.90 Å, where Si had 4 O at 1.62 to 1.64 Å (of which 1 O is now 2.13 Å away), and lies 0.6 Å off the site, and 2 O atoms have moved 1.0 Å off their sites. At a charge of +2, with one unpaired electron and 94% of the atoms' spin on two O, it has 4 O at 1.69 to 1.87 Å, where Si had 4 O at 1.62 to 1.64 Å (of which 1 O is now 2.46 Å away), and lies 0.9 Å off the site, and 3 O atoms have moved 0.7 to 0.9 Å off their sites.", "At a charge of +3 the run of a structure that isn't among the stable ones in r²SCAN didn't finish soundly, and is left out.", "The defect's own relaxation in HSE06 gained 0.10 eV at +2, 0.06 eV at +1, 0.02 eV at 0 and 0.01 eV at −1. With self-interaction taken out, the study in r²SCAN traps a hole 1.44 eV from the valence-band top, at a charge of 0. Methods can differ by half an eV or more on such a carrier, even on one structure.", "The following capture's numbers are only for information, and aren't settled, since one of its two states isn't counted as stable. At a charge of 0 the defect can capture an electron from the conduction-band bottom, which frees 5.70 eV. The atoms then move, by 2.7 amu^½ Å in mass-weighted distance, and give 1.34 eV to phonons, so the emission peaks at 4.36 eV. Of that relaxation, 0.39 eV is the correction for the cell's size, mostly for the ions' polarisation beyond it. The motion and its forces are only those within the cell. By the forces that set off that motion, the phonons' mean energy is 61 meV, and so the Huang–Rhys factor is 22. That makes the band 0.67 eV wide at half its height in the cold, and 0.74 eV at 300 K. The two states' parabolas cross 3.6 eV up, which is the classical barrier to capture without light. Any error in HSE06's gap passes into these energies. This capture is at the level (0/−1), 0.80 eV above the valence-band top and 5.70 eV below the conduction-band bottom. That isn't among the levels above, since the state at a charge of 0 misses being stable by 0.10 eV where it comes nearest. In that state, with one unpaired electron and 73% of the atoms' spin on one O, it has 4 O at 1.71 to 1.81 Å, where Si had 4 O at 1.62 to 1.64 Å.", "HSE06 often makes so wide a gap too narrow, by a few tenths of an eV or, in the widest, by over 2 eV, so levels may lie further from one edge or both than is given, and one just inside the true gap may be missed."]}, "run_times": {"this_property": ["Our DFT code, r²SCAN single point (32 atoms, 30 k-points): 17 s on 4 vCPUs (Intel Xeon 6975P-C).", "Our DFT code, HSE06 single point with band energies (32 atoms, 16 k-points, bands at 4 k-points): 2.1 min on 16 vCPUs (AMD EPYC).", "Our DFT code, r²SCAN single point with band energies (32 atoms, 60 k-points, bands at 4 k-points): 10 s on 16 vCPUs (AMD EPYC).", "Our DFT code, r²SCAN DFPT Γ-point phonons, permittivity and Born charges with their ground state (32 atoms, 30 k-points, further k-points of its own for the field's response): 86 s on 16 vCPUs (AMD EPYC).", "pydefect, finite-size charge corrections, 48 runs: 2 to 6 s each on 4 vCPUs, summing to 2.1 min.", "Its runs, timed or not, include those on the perfect crystal, and the semilocal search for the defect's structures."]}}